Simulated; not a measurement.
{"formula": "TiNb6In2", "space_group": "C2/m", "property": "relaxed structure and formation energy", "method": {"name": "r²SCAN", "program": "dft", "known_error": "On alloys and other crystals with few anions or none in our tests, it missed measured formation enthalpies by 0.05 eV per atom and volumes by 1.5% on average. Its competing phases and elements may have used any of our builds. Put on one zero, their energies agreed within 0.13 meV per atom in nine of ten, but about one magnetic run in fifty ended in another state."}, "notes": ["A learned potential took the relaxation's first steps, and DFT finished it. No distortion of lower symmetry was looked for, except any that an order of spins or orbitals brings, so the crystal may be unstable against one.", "The hull is built from a list of measured and predicted phases of these elements, in the same method. Most of those were relaxed by a learned potential and then loosely by DFT, which in a few left the potential's cell as it was.", "In our tests the cohesive energies of 22 transition metals missed by 0.4 eV per atom on average, and a compound carries its elements' errors in proportion.", "The states at the Fermi level are averaged over about 0.1 eV.", "A label such as Nb1 counts that element's sites, in the structure's order.", "The formation energy is relative to ω-Ti (lower in r²SCAN than its usual form), bcc Nb and tetragonal In.", "Our list of phases has no other structure of this formula, so none was compared.", "r²SCAN can give a metal moments that are too large, or that the real one lacks, and can choose the wrong order."], "values": {"formation_energy_eV_per_atom": -0.035, "energy_above_hull_meV_per_atom": 67, "cohesive_energy_eV_per_atom": 5.38, "band_gap_eV": 0.0, "states_at_fermi_level_per_eV_per_atom": 0.78, "unenhanced_sommerfeld_coefficient_mJ_per_K2_per_mol_of_atoms": 1.83, "density_g_per_cm3": 8.24, "volume_Å3_per_atom": 18.7, "magnetic_order": "antiferromagnetic", "kind_of_order_is_decided_in_this_method": true, "net_moment_μB_per_formula_unit": 0.0, "dimensions_of_bonding": 3, "is_polar": false, "nearest_neighbours_Å": {"Nb–Nb": 2.64, "Ti–Nb": 2.9, "Nb–In": 2.92}, "neighbours": {"Ti": "10 Nb (4 at 2.90, 2 at 2.95 and 4 at 3.19 Å) and 4 In (2 at 2.94 and 2 at 3.38 Å)", "Nb1": "9 Nb at 2.77 to 3.43 Å, 1 Ti at 2.95 Å and 4 In (1 at 2.96, 2 at 3.20 and 1 at 3.28 Å)", "Nb2": "7 Nb at 2.64 to 3.43 Å, 3 In (1 at 2.92 and 2 at 2.94 Å) and 2 Ti at 3.19 Å", "Nb3": "8 Nb at 2.64 to 3.43 Å, 2 Ti at 2.90 Å and 4 In (2 at 2.97 and 2 at 3.42 Å)", "In": "11 Nb at 2.92 to 3.42 Å, 2 Ti at 2.94 and 3.38 Å and 1 In at 3.05 Å"}, "lowest_mixture_of_other_formulas": [{"formula": "Nb3In", "space_group": "P4/mmm", "share_of_atoms": 0.444, "formation_energy_eV_per_atom": -0.085, "structure_is_from": "Alexandria"}, {"formula": "TiNbIn", "space_group": "P6_3/mmc", "share_of_atoms": 0.333, "formation_energy_eV_per_atom": -0.193, "structure_is_by_analogy": true}, {"formula": "Nb", "share_of_atoms": 0.222}], "energy_above_that_mixture_meV_per_atom": 67}, "structure": {"cell": {"a": 13.61, "b": 4.803, "c": 5.55, "beta": 111.9}, "sites": [["Ti", "2a", 0, 0, 0], ["Nb", "4i", 0.2309, 0, 0.1332], ["Nb", "4i", 0.3486, 0, 0.7049], ["Nb", "4i", 0.4446, 0, 0.2148], ["In", "4i", 0.119, 0, 0.5632]], "relaxed_in": "r²SCAN", "before_relaxation": {"source": "a calculated one from the Alexandria database", "space_group": "C2/m", "cell": {"a": 13.695, "b": 4.804, "c": 5.577, "beta": 111.9}, "sites": [["Ti", "2a", 0, 0, 0], ["Nb", "4i", 0.2306, 0, 0.1337], ["Nb", "4i", 0.3482, 0, 0.7052], ["Nb", "4i", 0.4451, 0, 0.2144], ["In", "4i", 0.1188, 0, 0.5628]]}}, "run_times": {"relaxation_and_ground_state": ["The learned potential PET-MAD, first guess at the structure, which DFT may not use (9 atoms): 14 s on 4 vCPUs (AMD EPYC).", "r²SCAN single point, 2 runs (9 atoms): 11 s (200 k-points, light settings) and 12 s (60 k-points, spin-polarised) on 4 vCPUs (AMD EPYC).", "r²SCAN single point, 12 runs (spin-polarised): from 9 s (9 atoms, 200 k-points, light settings) to 31 s (18 atoms, 270 k-points) on 16 vCPUs (AMD EPYC), summing to 3.8 min.", "r²SCAN relaxation, 3 runs (spin-polarised): from 41 s (9 atoms, 243 k-points, 9 steps) to 61 s (18 atoms, 120 k-points, 7 steps) on 16 vCPUs (AMD EPYC), summing to 2.4 min.", "r²SCAN single point with band energies (18 atoms, 270 k-points, bands at 218 k-points, spin-polarised): 74 s on 16 vCPUs (AMD EPYC).", "Together these used 2.0 vCPU-hours."]}}